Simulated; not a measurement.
{"material": "amorphous Ti₁₉Nb₁₁Te₇₀ oxide", "family": "optical oxide films and glasses", "design": {"base": "Te", "second": "Ti", "second_percent": 19, "third": "Nb", "third_percent": 11, "fourth": null, "fourth_percent": 0}, "nominal_atomic_percent": {"Nb": 3.6, "O": 67.27, "Te": 22.91, "Ti": 6.22}, "method": "The learned potential PET-MAD-S 1.6 cooled 6 melts of about 100 atoms (starting temperature 2600 to 3100 K) at 57 to 68 K/ps, with its pressure corrected to DFT's, to 45% of their starting temperature, and then to 300 K in a few ps. r²SCAN+rVV10 then relaxed each glass's atoms and volume at 0 K. Springs kept the hot anions from pairing. So fast a quench leaves more disorder than a real glass has, and the composition may really crystallise or unmix. VASP then calculated the cells in r²SCAN+rVV10 at one k-point, without spin. A cell counts as relaxed if no force is over 0.15 eV/Å. A learned potential proposes how the ions follow a strain or a field, and directions in which it slides are pinned. That can leave one cell's modulus a fifth too high. The moduli are Voigt's averages, an upper bound. Neighbours are counted within 1.32 times the cation's usual distance to its three nearest anions, and their means are over the cations. The mean bond length averages each kind of bond's median. The formation energy is from the elements' crystals and molecules, whose runs had their own cutoff and k-meshes, with no correction. The electrons' responses are plain r²SCAN's. The spectrum is of independent electrons on a finer mesh, with the empty bands raised by HSE06's shift. Tauc's line is fitted where α is 30,000 to 200,000 per cm, and no gap is given where it ends well below the cells' lowest transitions. The index is at 633 nm, from ε∞ in a finite field, with that spectrum's dispersion.", "check_against_measurements": {"summary": "Against measurements on dense films and bulk glasses of oxides and oxynitrides, this method's mean error, and its root-mean-square error in a change, were: density 1% low and 5% (45 cases); Young's modulus 18% low and 21% (29 cases); index 1% high and 3% (34 cases); dielectric constant κ 3% low and 37% (76 cases); Tauc gap 13% low and 23% (31 cases, and 1 with no value). Over amorphous materials of all sorts, they were 1% high and 2% for 50 bond lengths, and 1% high and 13% for 53 coordination numbers. No formation energy or thermal conductivity was compared.", "properties": {"density": {"bar": "met", "least_change_taken_as_resolved": "12%"}, "Young's modulus": {"bar": "missed, with an error in a change of 21% (23% among films), against a bar of 11% and 64% for predicting no change", "least_change_taken_as_resolved": "26%"}, "refractive index": {"bar": "missed, with an error in a change of 4.1% among films, against a bar of 3.5% and 19% for predicting no change", "least_change_taken_as_resolved": "7%"}, "dielectric constant κ": {"bar": "missed, with an error in a change of 37% (45% among films), against a bar of 15% and 90% for predicting no change", "least_change_taken_as_resolved": "57%"}, "Tauc gap": {"bar": "missed, with an error in a change of 23%, against a bar of 9% and 39% for predicting no change", "least_change_taken_as_resolved": "26%"}, "mean bond length": {"bar": "missed, with an error in a change of 2.7% among films, against a bar of 2% and 22% for predicting no change", "least_change_taken_as_resolved": "4%"}, "mean coordination number": {"bar": "missed, with an error in a change of 13% (15% among films), against a bar of 10% and 69% for predicting no change", "least_change_taken_as_resolved": "17%"}}}, "density_g_per_cm3": {"mean": 5.197, "standard_error": 0.039, "cells": 6}, "youngs_modulus_gpa": {"mean": 54.367, "standard_error": 1.633, "cells": 6}, "refractive_index": {"mean": 2.243, "standard_error": 0.008, "cells": 4}, "static_dielectric_constant": {"mean": 26.716, "standard_error": 2.044, "cells": 4}, "tauc_gap_ev": {"mean": 3.481, "standard_error": 0.106, "cells": 4}, "mean_coordination": {"mean": 4.503, "standard_error": 0.061, "cells": 6}, "mean_bond_length_angstrom": {"mean": 1.954, "standard_error": 0.007, "cells": 6}, "formation_energy_ev_per_atom": {"mean": -1.726, "standard_error": 0.006, "cells": 6}, "reuss_lower_bound_on_youngs_modulus_gpa": 47.301, "neighbours": {"Nb": {"O": {"number": 5.864, "median_distance_angstrom": 1.996}}, "O": {"Nb": {"number": 0.319, "median_distance_angstrom": 1.996}, "Te": {"number": 1.356, "median_distance_angstrom": 1.951}, "Ti": {"number": 0.516, "median_distance_angstrom": 1.939}}, "Te": {"O": {"number": 3.978, "median_distance_angstrom": 1.951}}, "Ti": {"O": {"number": 5.649, "median_distance_angstrom": 1.939}}}, "spectrum": {"note": "Near and below the gap it includes the defect states that so fast a quench leaves.", "photon_energy_ev": [2.5, 3.0, 3.5, 4.0, 4.5, 5.0, 5.5, 6.0, 6.5], "epsilon_2": [0.0, 0.0, 0.007, 0.653, 2.004, 3.512, 5.1, 5.719, 5.933]}, "notes_on_the_results": {"remarks": ["HSE06's highest filled and lowest empty levels at Γ, which may be a defect's, lie 3.62, 3.64, 3.89, 3.58 eV apart in the cells. It puts the six levels on each side of the gap 0.97 eV further apart, on average, than r²SCAN does.", "Tauc's line is fitted to the cells' mean r²SCAN spectrum of independent electrons, raised by that much, where α is 30,000 to 200,000 cm⁻¹. α first reaches 10,000 cm⁻¹ at 3.75 eV and 100,000 cm⁻¹ at 4.30 eV.", "The cells' own indices are 2.253, 2.221, 2.239, 2.259, and those cells' mean density is 5.227 g/cm³."]}, "run_times": ["melt and quench on the learned potential PET-MAD-S 1.6 (with VASP's single points, to correct its pressure), 6 runs (97 to 101 atoms): 6,287 to 6,856 s each on 4 vCPUs (AMD EPYC).", "r²SCAN+rVV10 relaxation in VASP, 6 runs (97 to 101 atoms): 455 to 1,359 s each on 16 vCPUs (AMD EPYC, Intel Xeon).", "r²SCAN response to a field in VASP, 4 runs (97 to 101 atoms): 1,001 to 2,672 s each on 16 vCPUs (AMD EPYC, Intel Xeon).", "r²SCAN+rVV10 force constants in VASP, 4 runs (97 to 101 atoms): 464 to 1,013 s each on 16 vCPUs (AMD EPYC).", "r²SCAN+rVV10 elastic constants in VASP, 6 runs (97 to 101 atoms): 994 to 1,680 s each on 16 vCPUs (AMD EPYC, Intel Xeon).", "HSE06 levels in VASP, 4 runs (97 to 101 atoms): 161 to 318 s each on 16 vCPUs (AMD EPYC, Intel Xeon).", "r²SCAN optical spectrum in VASP, 4 runs (97 to 101 atoms): 341 to 917 s each on 16 vCPUs (AMD EPYC, Intel Xeon)."]}